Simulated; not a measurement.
{"material": "amorphous Dy₀.₇Y₀.₃O₁.₅ on 3C-SiC", "family": "amorphous insulators on silicon, germanium and other cubic channels", "design": {"channel": "3C-SiC", "host": "Dy", "guest": "Y", "share": 0.3, "nitrogen": 0}, "what": "one periodic stack of amorphous Dy₀.₇Y₀.₃O₁.₅ and 3C-SiC(001), with two interfaces", "formula": "Dy21Y9C60O65Si70", "method": "A stack is periodic, with two abrupt interfaces on 3C-SiC(001), and has no native oxide, interlayer, hydrogen or fixed charge. Both of the channel's faces end in Si. The insulator has just enough extra anions to take the electrons of the faces' cut bonds. The insulator was melted and quenched between the faces by the learned potential PET-MAD, with every mass set to 25 u, under restraints that keep the channel whole, its back bonds free of anions, the anions apart and the film unpolarised. Then r²SCAN relaxed it for up to about eight steps at one k-point, with the channel's inner planes held, and lined up the two sides by the potentials at their atoms. The insulator's edges are medians over 6 cells of the glass alone, which PET-MAD quenched and r²SCAN relaxed. They are from PBE0 with 1/ε∞ of exact exchange, in one snapshot of PET-MAD's zero-point and 300 K vibrations. The channel's edges are HSE06's at r²SCAN's lattice, with the valence edge raised as spin–orbit coupling raises r²SCAN's. The code is our DFT code, but for the channel's lattice and spin–orbit shift and the glass's ε∞, which are VASP's.", "check_against_measurements": {"summary": "This method failed its check, against internal photoemission from one group on 12 channels and photoemission from seven groups on silicon. Between channels, a change in the insulator's conduction edge over the channel's valence edge was 0.68 eV off (root mean square), where 0.5 was allowed and predicting no change gives 0.70. A change of insulator was 0.69 eV off for electrons, against 0.64, and 0.87 for holes, against 0.92. Without silica, both were about twice as far off as predicting no change. Against internal photoemission, the conduction edges of insulators other than silica lay 0.5 eV too low on silicon, on average, and 0.5 eV too high on germanium. Barriers for holes were 0.7 eV too high on average, and Al₂O₃'s and HfO₂'s on silicon 0.9 to 2.3 eV too high. Nine of the alloy channels weren't compared, SiGe among them. The channel's gap, which the barrier for electrons subtracts, is unchecked, as are the density, the permittivity and the bonds.", "properties": {}}, "known_limit": "Where our DFT code holds a lanthanide's 4f shell in the core, it uses pslibrary's PAW files with an added f projector. That projector was set by agreement with VASP, so a repeat in VASP isn't wholly independent.", "caveats": ["The potential feels no long-range field, and it sets where the ions near the interface end up, and so the interface's dipole. Melting eight pairs again in r²SCAN moved their mean barriers by up to 0.7 eV, and the standard errors leave that out.", "A stack has a gap if r²SCAN gives it over 0.3 eV at its one k-point. The others are averaged in, and the mean is unsound if they are the majority.", "The learned potential treated Dy as Y. DFT has Dy with its 4f shell in the core, so the edges leave out any 4f levels.", "By our own rule, a cell is partly crystallised if its cations' strongest Bragg peak is over half a perfect crystal's. Glassy ones have 0.15 to 0.4 of it, and some lie between.", "The hybrid's gaps of these glasses can miss those of real films by about 2 eV either way. Silica's is 9.9 eV against a measured 8.9 (Afanas'ev and Stesmans, 2000)."], "this_stack": {"electron_barrier_ev": 2.473, "hole_barrier_ev": 0.711, "r2scan_gap_at_one_k_point_ev": 2.562}, "mean_of_all_stacks": {"electron_barrier_ev": 2.645, "hole_barrier_ev": 0.539, "percent_with_a_gap": 100.0}, "partly_crystallised": false, "strongest_bragg_peak_of_the_cations": 0.291, "mean_atom_of_the_channel_faces": {"bonds_to_insulator_anions": 2.05, "bonds_to_insulator_cations": 0.0, "bonds_along_the_face": 0.0, "share_with_under_four_bonds": 0.0}, "largest_force_left_ev_angstrom": 0.28, "quench_ps": 13.8, "structure_from_learned_potential": {"lattice_angstrom": [[8.708, 4.354, 0.0], [-4.354, 8.708, 0.0], [0.0, 0.0, 29.753]], "sites_fractional": [["Si", 0.013, 0.0025, 0.4333], ["Si", 0.286, 0.0942, 0.4346], ["Si", 0.2062, 0.4057, 0.4324], ["Si", 0.4872, 0.4985, 0.4356], ["Si", 0.3695, 0.7852, 0.4406], ["Si", 0.724, 0.9081, 0.4464], ["Si", 0.568, 0.1975, 0.4458], ["Si", 0.9287, 0.3001, 0.4441], ["Si", 0.7909, 0.5885, 0.4501], ["Si", 0.0913, 0.6992, 0.4297], ["C", 0.2479, 0.2486, 0.4], ["C", 0.347, 0.9429, 0.4031], ["C", 0.4398, 0.6505, 0.4017], ["C", 0.5422, 0.3439, 0.4037], ["C", 0.6482, 0.0519, 0.4095], ["C", 0.7439, 0.7488, 0.4088], ["C", 0.8469, 0.444, 0.4087], ["C", 0.9542, 0.1549, 0.4025], ["C", 0.0516, 0.8533, 0.3973], ["C", 0.1478, 0.5492, 0.3976], ["Si", 0.0987, 0.201, 0.3639], ["Si", 0.2014, 0.8994, 0.3633], ["Si", 0.2983, 0.6002, 0.3632], ["Si", 0.3995, 0.2981, 0.3645], ["Si", 0.5018, 0.9969, 0.3679], ["Si", 0.598, 0.7019, 0.3682], ["Si", 0.6989, 0.3964, 0.3685], ["Si", 0.7979, 0.1031, 0.3678], ["Si", 0.8933, 0.7986, 0.3663], ["Si", 0.9923, 0.4971, 0.3659], ["C", 0.15, 0.05, 0.3293], ["C", 0.45, 0.15, 0.3293], ["C", 0.35, 0.45, 0.3293], ["C", 0.65, 0.55, 0.3293], ["C", 0.55, 0.85, 0.3293], ["C", 0.85, 0.95, 0.3293], ["C", 0.75, 0.25, 0.3293], ["C", 0.05, 0.35, 0.3293], ["C", 0.95, 0.65, 0.3293], ["C", 0.25, 0.75, 0.3293], ["Si", 0.0, 0.0, 0.2927], ["Si", 0.3, 0.1, 0.2927], ["Si", 0.2, 0.4, 0.2927], ["Si", 0.5, 0.5, 0.2927], ["Si", 0.4, 0.8, 0.2927], ["Si", 0.7, 0.9, 0.2927], ["Si", 0.6, 0.2, 0.2927], ["Si", 0.9, 0.3, 0.2927], ["Si", 0.8, 0.6, 0.2927], ["Si", 0.1, 0.7, 0.2927], ["C", 0.25, 0.25, 0.2561], ["C", 0.35, 0.95, 0.2561], ["C", 0.45, 0.65, 0.2561], ["C", 0.55, 0.35, 0.2561], ["C", 0.65, 0.05, 0.2561], ["C", 0.75, 0.75, 0.2561], ["C", 0.85, 0.45, 0.2561], ["C", 0.95, 0.15, 0.2561], ["C", 0.05, 0.85, 0.2561], ["C", 0.15, 0.55, 0.2561], ["Si", 0.1, 0.2, 0.2195], ["Si", 0.2, 0.9, 0.2195], ["Si", 0.3, 0.6, 0.2195], ["Si", 0.4, 0.3, 0.2195], ["Si", 0.5, 1.0, 0.2195], ["Si", 0.6, 0.7, 0.2195], ["Si", 0.7, 0.4, 0.2195], ["Si", 0.8, 0.1, 0.2195], ["Si", 0.9, 0.8, 0.2195], ["Si", 1.0, 0.5, 0.2195], ["C", 0.15, 0.05, 0.1829], ["C", 0.45, 0.15, 0.1829], ["C", 0.35, 0.45, 0.1829], ["C", 0.65, 0.55, 0.1829], ["C", 0.55, 0.85, 0.1829], ["C", 0.85, 0.95, 0.1829], ["C", 0.75, 0.25, 0.1829], ["C", 0.05, 0.35, 0.1829], ["C", 0.95, 0.65, 0.1829], ["C", 0.25, 0.75, 0.1829], ["Si", 0.0, 0.0, 0.1463], ["Si", 0.3, 0.1, 0.1463], ["Si", 0.2, 0.4, 0.1463], ["Si", 0.5, 0.5, 0.1463], ["Si", 0.4, 0.8, 0.1463], ["Si", 0.7, 0.9, 0.1463], ["Si", 0.6, 0.2, 0.1463], ["Si", 0.9, 0.3, 0.1463], ["Si", 0.8, 0.6, 0.1463], ["Si", 0.1, 0.7, 0.1463], ["C", 0.25, 0.25, 0.1098], ["C", 0.35, 0.95, 0.1098], ["C", 0.45, 0.65, 0.1098], ["C", 0.55, 0.35, 0.1098], ["C", 0.65, 0.05, 0.1098], ["C", 0.75, 0.75, 0.1098], ["C", 0.85, 0.45, 0.1098], ["C", 0.95, 0.15, 0.1098], ["C", 0.05, 0.85, 0.1098], ["C", 0.15, 0.55, 0.1098], ["Si", 0.0965, 0.1982, 0.0724], ["Si", 0.1999, 0.9001, 0.074], ["Si", 0.3047, 0.5994, 0.0726], ["Si", 0.4013, 0.3019, 0.0733], ["Si", 0.5, 0.0031, 0.0745], ["Si", 0.5956, 0.7008, 0.0722], ["Si", 0.6972, 0.4025, 0.0721], ["Si", 0.8062, 0.1001, 0.0719], ["Si", 0.9013, 0.8023, 0.0732], ["Si", 0.9986, 0.4991, 0.0742], ["C", 0.1492, 0.0481, 0.0366], ["C", 0.4508, 0.1529, 0.037], ["C", 0.3536, 0.4483, 0.0339], ["C", 0.6389, 0.5518, 0.0325], ["C", 0.5516, 0.8579, 0.0381], ["C", 0.8595, 0.9519, 0.0332], ["C", 0.7558, 0.2519, 0.0359], ["C", 0.0463, 0.3512, 0.0349], ["C", 0.948, 0.648, 0.0385], ["C", 0.2541, 0.7506, 0.0375], ["Si", 0.0233, 0.9725, 0.9935], ["Si", 0.2955, 0.1093, 0.0024], ["Si", 0.2001, 0.3994, 0.0015], ["Si", 0.4949, 0.4751, 0.9889], ["Si", 0.3981, 0.8274, 0.0021], ["Si", 0.7021, 0.9025, 0.0016], ["Si", 0.6075, 0.1885, 0.0027], ["Si", 0.8919, 0.3271, 0.9974], ["Si", 0.7926, 0.6165, 0.0024], ["Si", 0.1046, 0.6847, 0.0047], ["O", 0.014, 0.0715, 0.84], ["Dy", 0.3778, 0.2496, 0.5471], ["O", 0.5191, 0.1328, 0.7076], ["O", 0.4413, 0.7885, 0.4884], ["O", 0.2318, 0.5879, 0.6196], ["O", 0.0744, 0.5909, 0.7896], ["O", 0.5017, 0.6937, 0.5809], ["O", 0.0288, 0.8532, 0.6444], ["Dy", 0.765, 0.3609, 0.9015], ["O", 0.1254, 0.7447, 0.8758], ["O", 0.8393, 0.4802, 0.9732], ["Dy", 0.9935, 0.3774, 0.781], ["O", 0.7825, 0.5085, 0.7667], ["O", 0.6242, 0.2413, 0.4935], ["O", 0.7374, 0.5607, 0.8774], ["Y", 0.5317, 0.9188, 0.7338], ["Y", 0.0809, 0.1985, 0.8956], ["O", 0.4471, 0.7281, 0.9639], ["Dy", 0.5724, 0.2006, 0.6423], ["O", 0.616, 0.5467, 0.4652], ["O", 0.412, 0.1399, 0.4675], ["O", 0.8309, 0.7691, 0.8131], ["O", 0.3798, 0.2766, 0.6202], ["O", 0.6853, 0.3578, 0.6832], ["Dy", 0.7982, 0.87, 0.6506], ["Dy", 0.293, 0.6339, 0.5471], ["O", 0.3698, 0.903, 0.8687], ["Dy", 0.8981, 0.2569, 0.6668], ["O", 0.2177, 0.7369, 0.4631], ["Dy", 0.2336, 0.3853, 0.6589], ["Y", 0.3318, 0.5337, 0.7639], ["O", 0.1512, 0.5447, 0.9746], ["O", 0.5477, 0.0962, 0.5721], ["O", 0.3446, 0.9706, 0.9757], ["O", 0.8724, 0.2126, 0.7472], ["O", 0.7754, 0.3426, 0.5765], ["O", 0.3315, 0.0156, 0.7826], ["O", 0.177, 0.3709, 0.7364], ["Dy", 0.9938, 0.3845, 0.5476], ["O", 0.1073, 0.1534, 0.6636], ["O", 0.8132, 0.5621, 0.5058], ["Dy", 0.6386, 0.2662, 0.7526], ["O", 0.8852, 0.9497, 0.4631], ["Dy", 0.1154, 0.0183, 0.5992], ["Y", 0.3332, 0.7124, 0.9011], ["O", 0.0489, 0.048, 0.9473], ["O", 0.0635, 0.6111, 0.5488], ["O", 0.5755, 0.3249, 0.9722], ["O", 0.6332, 0.0605, 0.7918], ["O", 0.8856, 0.2463, 0.4929], ["O", 0.8038, 0.7045, 0.5883], ["O", 0.0588, 0.8143, 0.9749], ["O", 0.964, 0.38, 0.8587], ["Y", 0.906, 0.7751, 0.5284], ["O", 0.1555, 0.2286, 0.5574], ["O", 0.0154, 0.4082, 0.629], ["O", 0.3413, 0.453, 0.4619], ["O", 0.2879, 0.8739, 0.5789], ["O", 0.3318, 0.8944, 0.6938], ["O", 0.4047, 0.5973, 0.843], ["Dy", 0.4996, 0.8898, 0.5488], ["O", 0.3998, 0.5371, 0.6929], ["O", 0.9078, 0.2566, 0.949], ["O", 0.245, 0.2538, 0.9737], ["O", 0.5241, 0.6958, 0.7576], ["Dy", 0.1713, 0.9149, 0.8275], ["O", 0.7799, 0.0951, 0.6343], ["Y", 0.9303, 0.7193, 0.7468], ["Dy", 0.6474, 0.5263, 0.5537], ["O", 0.0769, 0.3709, 0.4649], ["O", 0.9324, 0.979, 0.559], ["Dy", 0.429, 0.39, 0.8713], ["Dy", 0.6368, 0.6172, 0.8143], ["Y", 0.7626, 0.1341, 0.5455], ["O", 0.149, 0.0469, 0.4631], ["O", 0.5995, 0.2515, 0.8713], ["Dy", 0.6415, 0.5809, 0.7007], ["O", 0.432, 0.4573, 0.5443], ["O", 0.4286, 0.4934, 0.9384], ["O", 0.7504, 0.7589, 0.9749], ["O", 0.2874, 0.2243, 0.8657], ["Dy", 0.9548, 0.6267, 0.8558], ["Y", 0.4614, 0.0789, 0.8408], ["Dy", 0.853, 0.0078, 0.7875], ["O", 0.6803, 0.898, 0.4996], ["Dy", 0.3778, 0.7368, 0.6465], ["O", 0.7822, 0.897, 0.7264], ["Dy", 0.1989, 0.0373, 0.721], ["Y", 0.0047, 0.6347, 0.6242], ["O", 0.5897, 0.7863, 0.6689], ["O", 0.6523, 0.0464, 0.9747], ["O", 0.4958, 0.4002, 0.7901], ["O", 0.8559, 0.6451, 0.6823], ["O", 0.9564, 0.6687, 0.458], ["O", 0.0592, 0.9076, 0.7611]]}, "structure_after_r2scan": {"lattice_angstrom": [[8.708, 4.354, 0.0], [-4.354, 8.708, 0.0], [0.0, 0.0, 29.753]], "sites_fractional": [["Si", 0.014, 0.0014, 0.4333], ["Si", 0.2881, 0.0938, 0.4346], ["Si", 0.2093, 0.4049, 0.4326], ["Si", 0.4887, 0.4956, 0.4343], ["Si", 0.3747, 0.7824, 0.4409], ["Si", 0.7253, 0.9125, 0.4462], ["Si", 0.5711, 0.1968, 0.445], ["Si", 0.931, 0.3008, 0.4433], ["Si", 0.7894, 0.5951, 0.4492], ["Si", 0.0958, 0.6976, 0.4298], ["C", 0.2492, 0.248, 0.3998], ["C", 0.3493, 0.9419, 0.4033], ["C", 0.4407, 0.649, 0.4011], ["C", 0.5421, 0.3411, 0.4028], ["C", 0.6509, 0.0532, 0.4084], ["C", 0.7457, 0.7519, 0.4089], ["C", 0.8493, 0.4451, 0.4086], ["C", 0.955, 0.1539, 0.4022], ["C", 0.0526, 0.8518, 0.3976], ["C", 0.1509, 0.5481, 0.3975], ["Si", 0.0995, 0.201, 0.3642], ["Si", 0.2025, 0.899, 0.3638], ["Si", 0.2992, 0.6003, 0.3631], ["Si", 0.3997, 0.2974, 0.3644], ["Si", 0.5028, 0.9974, 0.368], ["Si", 0.599, 0.702, 0.3684], ["Si", 0.6997, 0.3963, 0.3689], ["Si", 0.7989, 0.1032, 0.3676], ["Si", 0.8945, 0.7993, 0.3667], ["Si", 0.994, 0.4972, 0.3663], ["C", 0.15, 0.05, 0.3293], ["C", 0.45, 0.15, 0.3293], ["C", 0.35, 0.45, 0.3293], ["C", 0.65, 0.55, 0.3293], ["C", 0.55, 0.85, 0.3293], ["C", 0.85, 0.95, 0.3293], ["C", 0.75, 0.25, 0.3293], ["C", 0.05, 0.35, 0.3293], ["C", 0.95, 0.65, 0.3293], ["C", 0.25, 0.75, 0.3293], ["Si", 0.0, 0.0, 0.2927], ["Si", 0.3, 0.1, 0.2927], ["Si", 0.2, 0.4, 0.2927], ["Si", 0.5, 0.5, 0.2927], ["Si", 0.4, 0.8, 0.2927], ["Si", 0.7, 0.9, 0.2927], ["Si", 0.6, 0.2, 0.2927], ["Si", 0.9, 0.3, 0.2927], ["Si", 0.8, 0.6, 0.2927], ["Si", 0.1, 0.7, 0.2927], ["C", 0.25, 0.25, 0.2561], ["C", 0.35, 0.95, 0.2561], ["C", 0.45, 0.65, 0.2561], ["C", 0.55, 0.35, 0.2561], ["C", 0.65, 0.05, 0.2561], ["C", 0.75, 0.75, 0.2561], ["C", 0.85, 0.45, 0.2561], ["C", 0.95, 0.15, 0.2561], ["C", 0.05, 0.85, 0.2561], ["C", 0.15, 0.55, 0.2561], ["Si", 0.1, 0.2, 0.2195], ["Si", 0.2, 0.9, 0.2195], ["Si", 0.3, 0.6, 0.2195], ["Si", 0.4, 0.3, 0.2195], ["Si", 0.5, 1.0, 0.2195], ["Si", 0.6, 0.7, 0.2195], ["Si", 0.7, 0.4, 0.2195], ["Si", 0.8, 0.1, 0.2195], ["Si", 0.9, 0.8, 0.2195], ["Si", 1.0, 0.5, 0.2195], ["C", 0.15, 0.05, 0.1829], ["C", 0.45, 0.15, 0.1829], ["C", 0.35, 0.45, 0.1829], ["C", 0.65, 0.55, 0.1829], ["C", 0.55, 0.85, 0.1829], ["C", 0.85, 0.95, 0.1829], ["C", 0.75, 0.25, 0.1829], ["C", 0.05, 0.35, 0.1829], ["C", 0.95, 0.65, 0.1829], ["C", 0.25, 0.75, 0.1829], ["Si", 0.0, 0.0, 0.1463], ["Si", 0.3, 0.1, 0.1463], ["Si", 0.2, 0.4, 0.1463], ["Si", 0.5, 0.5, 0.1463], ["Si", 0.4, 0.8, 0.1463], ["Si", 0.7, 0.9, 0.1463], ["Si", 0.6, 0.2, 0.1463], ["Si", 0.9, 0.3, 0.1463], ["Si", 0.8, 0.6, 0.1463], ["Si", 0.1, 0.7, 0.1463], ["C", 0.25, 0.25, 0.1098], ["C", 0.35, 0.95, 0.1098], ["C", 0.45, 0.65, 0.1098], ["C", 0.55, 0.35, 0.1098], ["C", 0.65, 0.05, 0.1098], ["C", 0.75, 0.75, 0.1098], ["C", 0.85, 0.45, 0.1098], ["C", 0.95, 0.15, 0.1098], ["C", 0.05, 0.85, 0.1098], ["C", 0.15, 0.55, 0.1098], ["Si", 0.0961, 0.1984, 0.0727], ["Si", 0.2008, 0.9, 0.073], ["Si", 0.3043, 0.601, 0.0727], ["Si", 0.4007, 0.3008, 0.0742], ["Si", 0.4996, 0.0023, 0.0744], ["Si", 0.5948, 0.7024, 0.0724], ["Si", 0.698, 0.4021, 0.0724], ["Si", 0.8056, 0.1003, 0.0716], ["Si", 0.9013, 0.8028, 0.073], ["Si", 0.9986, 0.5, 0.0744], ["C", 0.1472, 0.0498, 0.0362], ["C", 0.4506, 0.1533, 0.0378], ["C", 0.3519, 0.4469, 0.0365], ["C", 0.6395, 0.5519, 0.0338], ["C", 0.5498, 0.8577, 0.0377], ["C", 0.858, 0.9521, 0.0333], ["C", 0.7548, 0.253, 0.0351], ["C", 0.0466, 0.3517, 0.0361], ["C", 0.9484, 0.6483, 0.0387], ["C", 0.2569, 0.7504, 0.0355], ["Si", 0.0199, 0.9724, 0.9932], ["Si", 0.2949, 0.1123, 0.0033], ["Si", 0.1993, 0.4016, 0.0029], ["Si", 0.4961, 0.4755, 0.9951], ["Si", 0.4006, 0.8321, 0.9986], ["Si", 0.7002, 0.9026, 0.0015], ["Si", 0.6054, 0.1884, 0.0026], ["Si", 0.8948, 0.328, 0.998], ["Si", 0.7928, 0.6175, 0.0032], ["Si", 0.1043, 0.6856, 0.0041], ["O", 0.0436, 0.1006, 0.8347], ["Dy", 0.412, 0.2494, 0.5455], ["O", 0.5451, 0.104, 0.7031], ["O", 0.4523, 0.7749, 0.4878], ["O", 0.2609, 0.5787, 0.6195], ["O", 0.1141, 0.5655, 0.7818], ["O", 0.5246, 0.6987, 0.5839], ["O", 0.0543, 0.8341, 0.647], ["Dy", 0.8094, 0.3877, 0.8998], ["O", 0.1741, 0.7618, 0.867], ["O", 0.836, 0.4804, 0.974], ["Dy", 0.0189, 0.3511, 0.7826], ["O", 0.8037, 0.443, 0.7732], ["O", 0.6266, 0.2382, 0.4933], ["O", 0.7897, 0.5829, 0.8718], ["Y", 0.5872, 0.887, 0.7353], ["Y", 0.0966, 0.1956, 0.8975], ["O", 0.4628, 0.7617, 0.9561], ["Dy", 0.6094, 0.1914, 0.6401], ["O", 0.6246, 0.5379, 0.4597], ["O", 0.4156, 0.1387, 0.4668], ["O", 0.9203, 0.7801, 0.8023], ["O", 0.422, 0.2828, 0.6184], ["O", 0.7227, 0.3427, 0.6816], ["Dy", 0.8293, 0.8607, 0.647], ["Dy", 0.3126, 0.6294, 0.5475], ["O", 0.4325, 0.8944, 0.8576], ["Dy", 0.9397, 0.2357, 0.6679], ["O", 0.2213, 0.7389, 0.4631], ["Dy", 0.2632, 0.3701, 0.6561], ["Y", 0.3474, 0.4857, 0.7636], ["O", 0.1478, 0.5427, 0.9756], ["O", 0.5682, 0.087, 0.5728], ["O", 0.3411, 0.9782, 0.9753], ["O", 0.9109, 0.1949, 0.7419], ["O", 0.7946, 0.3319, 0.5746], ["O", 0.3784, 0.0503, 0.7842], ["O", 0.2088, 0.3271, 0.7346], ["Dy", 0.0203, 0.3622, 0.5481], ["O", 0.1538, 0.1398, 0.6597], ["O", 0.795, 0.6011, 0.5061], ["Dy", 0.6759, 0.2404, 0.7479], ["O", 0.8883, 0.9474, 0.4642], ["Dy", 0.1373, 0.0066, 0.5973], ["Y", 0.3757, 0.7138, 0.8921], ["O", 0.0388, 0.0442, 0.946], ["O", 0.0836, 0.5868, 0.548], ["O", 0.5617, 0.3229, 0.9717], ["O", 0.6814, 0.0478, 0.7904], ["O", 0.8911, 0.2447, 0.4921], ["O", 0.8378, 0.687, 0.5918], ["O", 0.0557, 0.8143, 0.9747], ["O", 0.0043, 0.3841, 0.8604], ["Y", 0.9375, 0.7596, 0.5296], ["O", 0.1875, 0.2146, 0.5566], ["O", 0.0468, 0.3876, 0.626], ["O", 0.3448, 0.4514, 0.4623], ["O", 0.2899, 0.8634, 0.5704], ["O", 0.3778, 0.8645, 0.7011], ["O", 0.4237, 0.5328, 0.849], ["Dy", 0.5041, 0.8869, 0.5479], ["O", 0.4149, 0.5197, 0.6954], ["O", 0.9263, 0.2661, 0.9494], ["O", 0.2479, 0.2584, 0.9734], ["O", 0.5868, 0.6691, 0.764], ["Dy", 0.2207, 0.9532, 0.8267], ["O", 0.8147, 0.0837, 0.6346], ["Y", 0.0168, 0.742, 0.7375], ["Dy", 0.6705, 0.5257, 0.5599], ["O", 0.08, 0.3689, 0.4647], ["O", 0.9468, 0.9651, 0.5604], ["Dy", 0.4346, 0.3599, 0.8959], ["Dy", 0.6415, 0.5341, 0.8171], ["Y", 0.7755, 0.1199, 0.5409], ["O", 0.1503, 0.0468, 0.4625], ["O", 0.6276, 0.2937, 0.871], ["Dy", 0.7056, 0.558, 0.7086], ["O", 0.459, 0.46, 0.544], ["O", 0.4278, 0.5175, 0.9478], ["O", 0.75, 0.7585, 0.9758], ["O", 0.3149, 0.184, 0.8742], ["Dy", 0.0043, 0.6346, 0.8465], ["Y", 0.5146, 0.0879, 0.8383], ["Dy", 0.9026, 0.0005, 0.7839], ["O", 0.6729, 0.9236, 0.498], ["Dy", 0.4202, 0.7058, 0.6531], ["O", 0.8327, 0.888, 0.7216], ["Dy", 0.2778, 0.055, 0.7188], ["Y", 0.0339, 0.6142, 0.6251], ["O", 0.637, 0.7507, 0.6737], ["O", 0.6515, 0.0472, 0.9749], ["O", 0.5239, 0.3634, 0.7807], ["O", 0.9141, 0.6079, 0.6894], ["O", 0.9634, 0.6592, 0.4582], ["O", 0.1254, 0.9365, 0.7584]]}, "definitions": "The barrier for holes is the channel's valence edge less the insulator's, and that for electrons is the insulator's conduction edge less the channel's. By our own rule, the glass's valence edge passes over one filled level for every 20 anions, which in oxides usually puts it 0.2 to 0.7 eV under the highest, and with nitrogen can put it further. Its conduction edge passes over up to as many empty levels that are spread over fewer than ten atoms.", "run_times": ["r²SCAN and HSE06 on the channel's crystal in our DFT code (8 atoms): 9 s on 16 vCPUs (AMD EPYC).", "melt, quench and vibrations of the glass with PET-MAD, 6 runs (100 atoms): 1,499 to 1,558 s each on 4 vCPUs (AMD EPYC).", "r²SCAN relaxation of the glass in our DFT code, 6 runs (100 atoms): 156 to 472 s each on 16 vCPUs (Intel Xeon).", "levels of the glass in our DFT code, once with HSE06 and twice with dielectric-dependent PBE0, 6 runs (100 atoms): 427 to 939 s each on 16 vCPUs (Intel Xeon).", "melt and quench of the insulator on the channel with PET-MAD, 10 runs (225 atoms): 623 to 1,046 s each on 16 vCPUs (AMD EPYC, Intel Xeon).", "r²SCAN relaxation of the stack in our DFT code, 10 runs (225 atoms): 120 to 270 s each on 16 vCPUs (AMD EPYC, Intel Xeon)."]}